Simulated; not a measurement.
{"formula": "Ag2(HF)2(HF2)F2", "space_group": "C2/c", "property": "refractive index and optical absorption", "method": {"name": "r²SCAN by independent particles, moved to HSE06's gap, without excitons, local fields, phonons or spin–orbit coupling", "program": "dft", "known_error": "We have no test on magnets, and in our tests on 54 other crystals with direct gaps over 1.2 eV, it missed the refractive index measured below the gap by 3% on average."}, "notes": ["The onsets share the error of HSE06's gap. We have no test on such magnets, and in our tests on 44 magnetic insulators of 3d metals HSE06 missed the measured gap by 0.7 eV on average.", "Coordinates of k are in the reciprocal axes of the conventional cell.", "The remaining notes are on the crystal's structure and ground state.", "r²SCAN can choose the wrong magnetic order, or give one to a crystal that really has none."], "caution": "Some of these results are doubtful; see the notes after them.", "structure": {"cell": {"a": 10.46, "b": 6.707, "c": 10.281, "beta": 116.65}, "sites": [["Ag", "8f", 0.0685, 0.245, 0.0061], ["H", "4e", 0, 0.5003, 0.25], ["H", "8f", 0.168, 0.0738, 0.7646], ["F", "8f", -0.0157, 0.5016, 0.3523], ["F", "8f", 0.109, 0.0362, 0.628], ["F", "8f", 0.2095, 0.11, 0.8735]], "relaxed_in": "r²SCAN", "starting_structure": "a calculated one from the Alexandria database"}, "values": {"refractive_index_at_long_wavelengths": 2.2, "electronic_permittivity": 4.86, "refractive_index_at_589_nm": 1.25, "refractive_index_at_589_nm_by_polarisation": {"along b": 0.69, "at 6° from a": 1.28, "nearly perpendicular to the ab plane": 1.6}, "birefringence_at_long_wavelengths": 1.367, "birefringence_at_589_nm": 0.905, "abbe_number": null, "onset_of_direct_absorption_at_1_per_μm_eV": 0.79, "onset_above_band_gap_eV": 0.0, "onset_of_direct_absorption_at_10_per_μm_eV": 0.84, "direct_absorption_at_589_nm_per_μm": 1.3, "efficiency_of_an_ideal_solar_cell_0.5_μm_thick_by_direct_absorption_percent": 20.4}, "ground_state": {"method": "r²SCAN", "program": "dft", "energy_above_hull_meV_per_atom": 43, "magnetic_order": "ferromagnetic", "kind_of_order_is_decided_in_this_method": false}, "notes_on_the_results": {"notes": ["Every transition is moved up by 0.44 eV, which makes the least direct gap 0.79 eV, as in HSE06. That is also its band gap, to within 0.02 eV.", "The transition across r²SCAN's least direct gap, at the zone-boundary point k = (0.5, 0.5, 0), is weak: its Kane energy 2|p|²/m is 0.01 eV, as a mean over polarisations. No transition at that point up to 3.0 eV higher has a mean Kane energy of 1 eV. But absorption is strong just above that gap, so the transition across the least direct gap doesn't describe the edge.", "The polarisations' onsets lie close together: their spread, from where one reaches 1 per μm to where all do, is 0.06 eV.", "Up to 8 eV, the mean ε₂, smoothed by 0.1 eV, has peaks of 12 at 0.9 eV and 1.4 at 4.1 eV.", "Light of 589 nm lies above the direct gap, so the index there is the real part of a complex one, which we haven't tested and which can change fast with the wavelength. The mean index rises by 0.3106 from 656 to 486 nm, for an Abbe number of 0.8, which doesn't count, since the crystal absorbs at or near those wavelengths.", "Sunlight (AM1.5G) offers 55.6 mA/cm² above the band gap of 0.78 eV, of which a film 500 nm thick on a mirror, with no reflection at its front, absorbs 44.7. With only the radiative loss of a perfect absorber with that gap, a film's efficiency would be 20.4%. That is as uncertain as the absorption near the edge.", "The shift exceeds the gap that it corrects, so the strength of the absorption near the edge is uncertain. Where that absorption is strong, the index is uncertain too, even at long wavelengths. In a magnet one shift for all transitions is crude, and those within an ion's own shell, which colour many such crystals, are missing.", "The remaining notes are on the crystal's structure and ground state.", "The magnetic order is undecided, since the lowest states are too close to rank with confidence.", "Without a U, the gap in r²SCAN of a compound with moments on an open d shell can be several times too narrow."]}, "run_times": {"this_property": ["HSE06 single point with band energies, 2 runs (22 atoms, 24 k-points, bands at 5 k-points, spin-polarised): 27 to 41 s each on 16 vCPUs (AMD EPYC).", "PBEsol+U single point, 2 runs (22 atoms, 15 k-points, spin-polarised): 10 to 11 s each on 4 vCPUs (Intel Xeon).", "PBEsol+U search for the lowest filling of the orbitals (22 atoms, 15 k-points, spin-polarised, light settings): 15 s on 4 vCPUs (Intel Xeon).", "r²SCAN single point with independent-particle optics (22 atoms, 144 k-points, 153 bands, k·p interpolation between the k-points, spin-polarised): 45 s on 16 vCPUs (AMD EPYC).", "r²SCAN single point with independent-particle optics (22 atoms, 144 k-points, 1 k-point for the optics, 26 empty bands, spin-polarised): 31 s on 16 vCPUs (AMD EPYC).", "Together these used 41 vCPU-minutes."]}}